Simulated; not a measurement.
{"formula": "Li3TaO4", "space_group": "C2/c", "property": "vacancy", "of": {"defect": "Li vacancy", "site": ["Li", "8f", 0.1868, 0.1186, 0.8863], "charge": 0}, "method": {"name": "r²SCAN supercell, relaxed in a fixed cell", "program": "dft", "known_error": "In 25 pure metals the vacancy's energy was 0.3 eV from the measured one on average and up to 1.1 eV off, and five vacancies other than O's in compounds with a gap were 0.2 to 1.1 eV too low; no alloy or metallic compound was checked, and of magnetic compounds only two oxides, whose O vacancies were 0.3 and 0.9 eV too high."}, "notes": ["It is in a supercell of 128 atoms that repeats every 9.3 Å.", "In the compound the chemical potential of Li is at most its element's, and wherever it is lower, the vacancy costs less by as much.", "Only the neutral defect was calculated, though in a crystal with a gap a charged one may cost less.", "An element's sites are numbered in the order in which the structure lists them.", "The values leave out spin–orbit coupling.", "The remaining notes are on the crystal's structure and ground state.", "In a wide-gap oxide of Ti, V, Nb, Ta, Mo or W, the gap in r²SCAN is typically 0 to 15% below the measured edge of absorption, by our tests."], "values": {"formation_energy_with_its_atom_put_in_its_element_eV": 5.29, "the_same_with_no_atom_moved_eV": 5.72, "element_as": "bcc Li (space group Im-3m)", "change_of_net_moment_muB": 1.0}, "structure": {"cell": {"a": 8.481, "b": 8.495, "c": 9.28, "beta": 117.08}, "sites": [["Li", "8f", 0.0411, 0.1021, 0.1251], ["Li", "8f", 0.1809, 0.3767, 0.3636], ["Li", "8f", 0.1868, 0.1186, 0.8863], ["Ta", "8f", 0.0796, 0.3583, 0.6248], ["O", "8f", 0.0578, 0.3905, 0.1126], ["O", "8f", 0.0605, 0.1373, 0.6178], ["O", "8f", 0.1657, 0.3761, 0.8625], ["O", "8f", 0.1956, 0.1249, 0.3678]], "relaxed_in": "r²SCAN", "starting_structure": "a measured one from the Crystallography Open Database"}, "ground_state": {"method": "r²SCAN", "program": "dft", "energy_above_hull_meV_per_atom": 0, "magnetic_order": "none"}, "notes_on_the_results": {"notes": ["Of the sites that DFT relaxed, the cheapest is Li3.", "Relaxing moves the nearest atoms: 6 O by 0.11 Å outwards on average.", "The crystal's gap in r²SCAN is 5.15 eV, and the vacancy leaves 1.0 empty states in it, about 0.6 eV above the valence band.", "A learned potential (PET-OMat) gave DFT its first guesses, and found no other low minimum by pushing the atoms around this vacancy. Also relaxed: Li2, 0.06 eV higher (its largest move is Li's 0.16 Å); Li1, 0.20 eV higher (its largest move is Li's 0.24 Å)."]}, "run_times": {"this_property": ["The learned potential PET-OMat, relaxations of a supercell with a vacancy (127 atoms, 3 defect positions): 3.0 min on 16 vCPUs (Intel Xeon).", "r²SCAN relaxation in a fixed cell, 6 runs (9 k-points): from 4.1 min (127 atoms, 7 steps) to 23 min (127 atoms, spin-polarised, 13 steps) on 16 vCPUs (AMD EPYC), summing to 62 min.", "r²SCAN single point, 13 runs: from 4 s (32 atoms, 72 k-points) to 6.5 min (127 atoms, 9 k-points, spin-polarised) on 16 vCPUs, summing to 47 min.", "r²SCAN single point (32 atoms, 36 k-points): 7 s on 4 vCPUs (AMD EPYC).", "Together these used 30 vCPU-hours.", "Its runs, timed or not, include those on the perfect crystal, but not any shared ones behind its element's energy."]}}